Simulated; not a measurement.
{"formula": "Ba2OSe", "space_group": "Pnma", "property": "relaxed structure and formation energy", "method": {"name": "r²SCAN+rVV10", "program": "dft"}, "notes": ["A learned potential took the relaxation's first steps, and DFT finished it. No distortion of lower symmetry was looked for, except any that an order of spins or orbitals brings, so the crystal may be unstable against one.", "The hull is built from a list of measured and predicted phases of these elements, in the same method. Most of those were relaxed by a learned potential and then loosely by DFT, which in a few left the potential's cell as it was.", "A label such as Ba1 counts that element's sites, in the structure's order.", "The formation energy is relative to bcc Ba, O₂ molecules and trigonal Se.", "The gap in r²SCAN+rVV10 is typically 20 to 30% too narrow, by our tests."], "structure": {"cell": {"a": 6.814, "b": 4.415, "c": 16.91}, "sites": [["Ba", "4c", 0.1522, 0.25, 0.1927], ["Ba", "4c", 0.2626, 0.25, 0.9195], ["O", "4c", 0.2923, 0.25, 0.3306], ["Se", "4c", 0.2459, 0.25, 0.5691]], "relaxed_in": "r²SCAN+rVV10", "before_relaxation": {"source": "a calculated one from the Open Quantum Materials Database", "space_group": "Pnma", "cell": {"a": 6.892, "b": 4.462, "c": 17.029}, "sites": [["Ba", "4c", 0.1511, 0.25, 0.1903], ["Ba", "4c", 0.2678, 0.25, 0.9185], ["O", "4c", 0.2876, 0.25, 0.3293], ["Se", "4c", 0.2473, 0.25, 0.5679]]}}, "values": {"formation_energy_eV_per_atom": -2.47, "energy_above_hull_meV_per_atom": 143, "cohesive_energy_eV_per_atom": 4.97, "band_gap_eV": 2.29, "gap_is_direct": true, "least_direct_gap_eV": 2.29, "density_g_per_cm3": 4.83, "volume_Å3_per_atom": 31.79, "magnetic_order": "none", "dimensions_of_bonding": 3, "is_polar": false, "nearest_neighbours_Å": {"Ba–O": 2.48, "Ba–Se": 3.12}, "neighbours": {"Ba1": "2 O at 2.48 and 2.52 Å (121° apart) and 2 Se at 3.12 Å [BaO₂Se₂, with angles of 90, 96, 121 and 122°]", "Ba2": "2 O at 2.70 Å (110° apart) and 4 Se (1 at 3.30, 2 at 3.36 and 1 at 3.53 Å) [BaO₂Se₄ octahedron, angles 82 to 110°]", "O": "4 Ba (1 at 2.48, 1 at 2.52 and 2 at 2.70 Å)", "Se": "6 Ba at 3.12 to 3.53 Å"}, "shortest_distances_of_other_pairs_Å": {"Ba–Ba": 3.92}, "lowest_mixture_of_other_formulas": [{"formula": "BaO", "space_group": "Fm-3m", "share_of_atoms": 0.5, "formation_energy_eV_per_atom": -2.831, "structure_is_from": "the Materials Project"}, {"formula": "BaSe", "space_group": "Fm-3m", "share_of_atoms": 0.5, "formation_energy_eV_per_atom": -2.395, "structure_is_from": "the Materials Project"}], "energy_above_that_mixture_meV_per_atom": 143}, "notes_on_the_results": {"notes": ["Through its 2 O and 2 Se, Ba1 shares edges with 3 Ba, and corners with 10 Ba (Ba–O/Se–Ba 90 to 167°). Through its 2 O and 4 Se, Ba2 shares edges with 9 Ba, and corners with 8 Ba (Ba–O/Se–Ba 101 to 174°).", "Another structure of this formula, one built by analogy with a form of Ba₂OTe, in space group P4/nmm, lies 114 meV per atom below the crystal. That structure has a formation energy of −2.584 eV per atom and 29.1 Å³ per atom, and is listed with 8 atoms in its primitive cell. On its own mesh of k-points, that structure's gap is 2.4 eV in r²SCAN+rVV10.", "No moments survive from a start with parallel spins.", "The band gap is direct, at Γ."], "on_the_method": {"known_error": "On compounds with a large volume per atom in our tests, it missed measured formation enthalpies by 0.06 eV per atom and volumes by 1.7% on average. Its competing phases and elements may have used any of our builds. Put on one zero, their energies agreed within 0.13 meV per atom in nine of ten, but about one magnetic run in fifty ended in another state."}}, "run_times": {"relaxation_and_ground_state": ["The learned potential PET-MAD, first guess at the structure, which DFT may not use (16 atoms): 12 s on 4 vCPUs (AMD EPYC).", "r²SCAN+rVV10 single point (16 atoms, 24 k-points, spin-polarised): 51 s on 4 vCPUs (Intel Xeon).", "r²SCAN+rVV10 single point (16 atoms, 84 k-points): 6 s on 16 vCPUs (AMD EPYC).", "r²SCAN+rVV10 relaxation (16 atoms, 24 k-points, 6 steps): 13 s on 16 vCPUs (Intel Xeon).", "r²SCAN+rVV10 single point with band energies, 2 runs (16 atoms, 24 k-points): 6 s (bands at 15 k-points) and 21 s (bands at 42 k-points) on 16 vCPUs.", "r²SCAN+rVV10 single point with band energies (16 atoms, 24 k-points, bands at 6 k-points): 19 s on 4 vCPUs (Intel Xeon).", "Together these used 18 vCPU-minutes."]}}